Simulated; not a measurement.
{"formula": "Ca4Si2O7F2", "space_group": "P2_1/c", "property": "relaxed structure and formation energy", "method": {"name": "r²SCAN", "program": "dft", "known_error": "On oxides and halides in our tests, it missed measured formation enthalpies by 0.07 eV per atom and volumes by 1% on average. Its competing phases and elements may have used any of our builds. Put on one zero, their energies agreed within 0.13 meV per atom in nine of ten, but about one magnetic run in fifty ended in another state."}, "notes": ["The hull is built from a list of measured and predicted phases of these elements, in the same method. Most of those were relaxed by a learned potential and then loosely by DFT, which in a few left the potential's cell as it was.", "A label such as Ca1 counts that element's sites, in the structure's order.", "The formation energy is relative to fcc Ca, diamond Si, O₂ molecules and F₂ molecules.", "Our list of phases has no other structure of this formula, so none was compared.", "The gap in r²SCAN is typically 20 to 30% too narrow, by our tests."], "structure": {"cell": {"a": 7.524, "b": 10.527, "c": 10.88, "beta": 109.5}, "sites": [["Ca", "4e", 0.0296, 0.0847, 0.3159], ["Ca", "4e", 0.1639, 0.6326, 0.586], ["Ca", "4e", 0.3298, 0.1351, 0.9239], ["Ca", "4e", 0.4703, 0.5964, 0.2007], ["Si", "4e", 0.227, 0.194, 0.6326], ["Si", "4e", 0.3477, 0.6918, 0.8778], ["O", "4e", 0.0887, 0.2358, 0.4904], ["O", "4e", 0.2184, 0.0467, 0.67], ["O", "4e", 0.2291, 0.2187, 0.2559], ["O", "4e", 0.2209, 0.7195, 0.2599], ["O", "4e", 0.3024, 0.5447, 0.8374], ["O", "4e", 0.3612, 0.7324, 0.0242], ["O", "4e", 0.4363, 0.2292, 0.6209], ["F", "4e", 0.0748, -0.0005, 0.8968], ["F", "4e", 0.4274, 0.505, 0.6003]], "relaxed_in": "r²SCAN", "before_relaxation": {"source": "a measured one from the Crystallography Open Database", "space_group": "P2_1/c", "cell": {"a": 7.55, "b": 10.43, "c": 10.85, "beta": 110.07}, "sites": [["Ca", "4e", 0.027, 0.088, 0.312], ["Ca", "4e", 0.163, 0.629, 0.58], ["Ca", "4e", 0.328, 0.133, 0.92], ["Ca", "4e", 0.465, 0.592, 0.192], ["Si", "4e", 0.227, 0.192, 0.627], ["Si", "4e", 0.348, 0.692, 0.877], ["O", "4e", 0.085, 0.24, 0.485], ["O", "4e", 0.197, 0.042, 0.655], ["O", "4e", 0.22, 0.22, 0.246], ["O", "4e", 0.22, 0.72, 0.254], ["O", "4e", 0.313, 0.542, 0.845], ["O", "4e", 0.355, 0.74, 0.015], ["O", "4e", 0.435, 0.208, 0.625], ["F", "4e", 0.075, 0.01, 0.9], ["F", "4e", 0.425, 0.51, 0.6]]}}, "values": {"formation_energy_eV_per_atom": -3.509, "energy_above_hull_meV_per_atom": 0, "cohesive_energy_eV_per_atom": 6.13, "band_gap_eV": 5.37, "gap_is_direct": false, "least_direct_gap_eV": 5.47, "density_g_per_cm3": 3.0, "volume_Å3_per_atom": 13.54, "magnetic_order": "none", "dimensions_of_bonding": 3, "is_polar": false, "nearest_neighbours_Å": {"Si–O": 1.61, "Ca–O": 2.27, "Ca–F": 2.3}, "neighbours": {"Ca1": "5 O at 2.28 to 2.41 Å and 1 F at 2.36 Å [CaO₅F octahedron, angles 76 to 112°]", "Ca2": "4 O (3 at 2.27 to 2.38 and 1 at 2.74 Å) and 3 F (1 at 2.33, 1 at 2.36 and 1 at 2.39 Å)", "Ca3": "5 O at 2.31 to 2.77 Å and 3 F (1 at 2.33, 1 at 2.34 and 1 at 2.37 Å) [distorted CaO₅F₃ cube]", "Ca4": "1 F at 2.30 Å and 6 O at 2.31 to 2.59 Å", "Si1 and Si2": "4 O at 1.61 to 1.67 Å [SiO₄ tetrahedron, angles 101 to 118°]", "O1, O3 and O4": "1 Si at 1.61 to 1.62 Å and 3 Ca at 2.27 to 2.56 Å", "O2, O5 and O6": "1 Si at 1.61 to 1.62 Å and 3 Ca (2 at 2.31 to 2.41 and 1 at 2.61 to 2.77 Å)", "O7": "2 Si at 1.66 and 1.67 Å (153° apart) and 2 Ca at 2.48 and 2.59 Å", "F1 and F2": "4 Ca at 2.30 to 2.39 Å"}, "shortest_distances_of_other_pairs_Å": {"Ca–Si": 3.06, "Si–Si": 3.24, "Ca–Ca": 3.62}, "lowest_mixture_of_other_formulas": [{"formula": "Ca8Si5O18", "space_group": "Pbcn", "share_of_atoms": 0.689, "formation_energy_eV_per_atom": -3.312, "structure_is_from": "the Materials Project"}, {"formula": "CaF2", "space_group": "Fm-3m", "share_of_atoms": 0.2, "formation_energy_eV_per_atom": -4.245, "structure_is_from": "the Materials Project"}, {"formula": "CaSiO3", "space_group": "P-1", "share_of_atoms": 0.111, "formation_energy_eV_per_atom": -3.277, "structure_is_from": "the Materials Project"}], "energy_above_that_mixture_meV_per_atom": -14}, "measured": ["Measured at an unlisted temperature: a = 7.550 Å, b = 10.430 Å, c = 10.850 Å and β = 110.07° (Huang et al., Journal of Materials Chemistry, 2012; COD 7208852). The relaxed volume is 1.2% larger. In the measured cell, the relaxed fractional coordinates put every atom within 0.23 Å of its measured place. One Ca atom's nearest F in the measured crystal lies at 2.37 Å, and in the relaxed one those two lie 2.30 Å apart. Either the calculation or the measurement may be at fault, since published coordinates are often much less sure than the cell.", "Measured: density 2.98 g/cm³ (cuspidine, calculated from X-ray cell).", "Measured: density 2.978 g/cm³ (cuspidine, calculated from X-ray cell).", "Measured: volume 13.38 Å³/atom (diffraction).", "Measured: volume 13.57 Å³/atom (diffraction)."], "notes_on_the_results": {"notes": ["DFT reaches this structure both by itself and after a learned potential has taken the relaxation's first steps. No distortion of lower symmetry was looked for, except any that an order of spins or orbitals brings, so the crystal may be unstable against one.", "Through its 4 to 6 O and 1 to 3 F, each Ca shares edges with 6 to 9 Ca and 0 to 3 Si, and corners with 0 to 1 Ca and 0 to 5 Si. Through its 4 O, each Si shares edges with 3 Ca, and corners with 5 Ca and 1 Si (Si–O–Si 153°).", "The relaxed crystal is itself among the listed phases, one from the Materials Project, and the Materials Project or the COD lists a sample in its space group.", "No moments survive from a start with parallel spins.", "The band gap is indirect, from the zone-boundary point k = (0.5, 0, 0) to Γ. The least direct gap lies at Γ. Here k is in the reciprocal axes of the conventional cell."]}, "run_times": {"relaxation_and_ground_state": ["The learned potential PET-MAD, first guess at the structure, which DFT may not use (60 atoms): 44 s on 4 vCPUs (Intel Xeon).", "r²SCAN single point, 3 runs (60 atoms): from 22 s (20 k-points, spin-polarised) to 31 s (48 k-points) on 16 vCPUs (AMD EPYC), summing to 79 s.", "r²SCAN relaxation, 2 runs (60 atoms, 5 steps): 16 s (12 k-points) and 30 s (20 k-points) on 16 vCPUs (AMD EPYC).", "r²SCAN single point with band energies, 2 runs (60 atoms, 20 k-points): 33 s (bands at 20 k-points) and 52 s (bands at 62 k-points) on 16 vCPUs (AMD EPYC).", "Together these used 59 vCPU-minutes."]}}